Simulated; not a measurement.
{"property": "binding of a point defect to a dislocation", "host": "SiC", "host_structure": "zinc-blende", "dislocation": "perfect screw dislocation", "burgers_vector": "1/2⟨110⟩, 3.08 Å long", "line": "⟨110⟩", "form": "glide set, reconstructed with a double period, which in r²SCAN lies 0.05 eV/Å above the lowest form found", "defect": "Sn in place of Si", "series": ["Substitutes for Si, and its vacancy, at the perfect screw dislocation (glide set) in 3C-SiC, by defect", "Sn in place of Si at the dislocations of 3C-SiC, by dislocation"], "definition": "The defect's energy in the perfect crystal less that at its best place found at the core, each over the same cell without it, so that a positive value means attraction. The defect is defined by the atoms added and removed, and may take any shape. The main value has the Fermi level at the middle of each method's own gap, and on each side the charge that HSE06 makes stable there, among those found. The cores' own bands keep their filling.", "cell": "A periodic cell of 576 atoms, 12.3 Å long along the line, has two straight dislocations of opposite sign. Each lies 15 Å from the nearest other, and the cell was strained to cancel its mean stress, except along the line. They were begun undissociated, and the cell is too small for widely split partials. One dislocation takes the defect.", "method": "Plane-wave PAW DFT in our DFT code, at 0 K, with no vibrations or spin–orbit coupling. Every run has a cutoff of 330 eV (the middle of its fade, and below the program's default for many elements) and Gaussian smearing of 0.01 eV. r²SCAN relaxed the structures, at its own lattice. The values in HSE06 and a dielectric-dependent r²SCAN hybrid (15.3% exact exchange, which is 1/ε∞ in r²SCAN) are single points on those. Each supercell's energy follows our DFT code's search for lower electronic states, magnetic ones included. The reference is a perfect supercell of 576 atoms with the same length along the line. Forces are under 0.02 eV/Å, at the k-point (¼, ¼, ¼). Charged cells have Kumagai and Oba's correction, with r²SCAN's static permittivity (a mean of 9.8), and the two cells are aligned by the potential at the atoms farthest from the cores. A charge counts only where our own test finds its carriers bound to the defect, and not spread through the cell or along a core. A carrier that only a hybrid's own relaxation would trap is missed.", "search": "At the core the learned potential PET-MAD made 62 relaxations, from unlike sites and from random leaps. At each charge of the main search another learned potential relaxed 41 starts. DFT relaxed 25 structures: the lowest of those and some sites picked for their strain or bonding, and at other charges its own lowest and some with a bond opened. The perfect crystal was searched likewise, with 3 in DFT.", "known_errors": "This kind of calculation missed its small check against measurements. In Si, r²SCAN binds neutral O 44% and neutral B 90% more strongly than measured, and neutral Au 53% more weakly, though measurements average over sites. A weaker check of sites, mostly against images of nitride alloys, passed with 9 of 10: in eight cases in GaN, AlN and diamond (four from one experiment) r²SCAN puts the solute on the observed side of the core, as its size alone would, and in GaN it picks the dislocation that gathers more Al, but not the one that gathers more Mg. Binding energies in other hosts, and the charge levels, are unchecked. In 15 repeats, a cell with 1.8 times the atoms changed r²SCAN's binding by 0.025 eV (3%) on average, and by up to 0.08 eV (20%) for a charged dopant in GaAs. In 5, a longer line changed it by 0.016 eV (1%) on average. In 29 random cases, two searches from different seeds, one twice as wide and neither with exchanges of atoms, gave main values within 0.05 eV in 25. For a vacancy and an interstitial in SiC they differed by 0.6 and 0.7 eV (19 and 66%). In 6 cases the energy at some charge differed by over 0.1 eV, so the other charges and the levels are less sure. On 67 bindings in 14 semiconductors, r²SCAN in VASP differed by 0.024 eV (2%) on average, and at most by 0.18 eV (43%), for Cu in InP. That leaves out five in which VASP ended in another spin state, and those in which it gave no value. In 58 tests of r²SCAN, PBEsol and RPBE on small cells, these settings gave forces within 0.5% of those at 600 eV with the default cores.", "charge": {"at_the_core": 0, "in_the_perfect_crystal": 0}, "binding_energy_eV": {"r²SCAN": 0.93, "HSE06": 0.9, "dielectric-dependent r²SCAN hybrid": 0.92}, "agreement": "All find attraction. They span 0.03 eV, or 3% of their mean size.", "by_charge": {"+2": {"r²SCAN at the core": "4 C at 2.10–2.28 Å, 0.0 μB", "r²SCAN in the perfect crystal": "leaves holes in a band"}, "+1": {"r²SCAN at the core": "4 C at 2.10–2.26 Å, 1.0 μB", "r²SCAN in the perfect crystal": "not calculated"}, "0": {"r²SCAN at the core": "4 C at 2.10–2.20 Å, 0.0 μB", "r²SCAN in the perfect crystal": "4 C at 2.09 Å, 0.0 μB", "binding_eV": {"r²SCAN": 0.93, "HSE06": 0.9}}, "−2": {"r²SCAN at the core": "leaves electrons in a band", "r²SCAN in the perfect crystal": "leaves electrons in a band"}}, "charge_levels": {"about": "Transitions between the charges that count, in eV above the perfect crystal's valence edge, so with no shallow, hydrogen-like ones. HSE06 has only the charges that r²SCAN makes stable, or nearly so, in or near its gap, at the core or in the crystal. The core's are given only within the window in which the clean core stays neutral, as judged by the clean array's bands and by opening a bond to trap two carriers.", "r²SCAN": {"crystal's_gap": 1.72, "in_the_perfect_crystal": "none found", "window": [0.28, 1.72], "at_the_core": "none found", "binding_eV_with_the_Fermi_level_at_the_window's_ends": [0.93, 0.93]}, "HSE06": {"crystal's_gap": 2.23, "in_the_perfect_crystal": "none found", "window": [0.49, 2.23], "at_the_core": {"+2/0": 0.59}, "binding_eV_with_the_Fermi_level_at_the_window's_ends": [1.09, 0.9]}}, "by_place": {"about": "r²SCAN's binding at each unlike place that it relaxed, with the charge 0 there and in the perfect crystal.", "columns": ["x from the core's middle (Å)", "y", "the clean site's volume (% over the crystal's)", "nearest atoms", "binding (eV)"], "rows": [[2.0, 0.4, 9.0, "4 C at 2.10–2.20 Å", 0.93], [0.4, -2.0, 9.2, "4 C at 2.10–2.20 Å", 0.92], [-2.4, -2.0, 3.8, "4 C at 2.07–2.18 Å", 0.56], [-0.7, 0.5, 18.1, "3 C + 1 Si at 2.06–2.56 Å", 0.44], [7.5, -7.1, 0.3, "4 C at 2.09–2.10 Å", 0.05, "between the dislocations"], [-3.4, 0.5, -2.3, "4 C at 2.06–2.14 Å", -0.07]]}, "structures_in_r²SCAN": {"about": "Of the main states. Atoms are given in Å from the guest, with z along the line, and at the core y normal to {111}. The crystal's nearest neighbours are 1.89 Å apart. A Löwdin charge depends on its basis, and suits only a comparison of the two places.", "clean_core": {"period_ang": 6.16, "in_6.16_ang_of_line": {"rings_of_3_4_5_or_7_atoms": {"5": 4, "7": 8}, "atoms_without_their_four_usual_neighbours": {"C bonded to 1 C and 3 Si": 2, "Si bonded to 3 C and 1 Si": 2}}, "shortest_and_longest_bonds_ang": {"Si–C": [1.82, 2.04], "C–C": [1.68, 1.68], "Si–Si": [2.52, 2.52]}, "least_and_greatest_bond_angle_deg": [89, 128]}, "at_the_core": {"ang_from_the_core's_middle": 2.1, "clean_site's_Voronoi_volume_percent_over_the_crystal's": 9.0, "clean_site's_neighbours": {"C": 4}, "electron's_potential_energy_at_the_clean_site_over_the_far_atoms'_eV": -0.34, "nearest_atoms": "4 C at 2.10–2.20 Å", "ang_off_its_site": 0.07, "host_atoms_that_moved_over_0.3_bonds": 0, "Lowdin_charge_e": 1.05, "moment_added_to_the_cell_muB": 0.0, "atoms": ["Sn 0.00 0.00 0.00", "C 0.99 -0.67 1.72", "C 1.14 -0.71 -1.66", "C -0.06 2.07 0.60", "C -1.75 -0.78 -1.08", "Si -2.90 0.16 0.00", "Si -1.01 2.61 -0.85", "Si 0.11 0.00 -2.98", "Si 1.02 -2.52 1.34", "Si 1.74 2.58 0.45", "Si 2.79 0.02 -1.45", "Si -1.69 -2.58 -0.62", "C -0.04 1.89 -2.52", "C -1.59 -0.73 -2.68", "Si 2.74 0.03 1.68", "Si 0.13 0.02 3.28", "Si 1.05 -2.56 -1.80", "C -0.79 -3.04 1.07"]}, "in_the_perfect_crystal": {"nearest_atoms": "4 C at 2.09 Å", "ang_off_its_site": 0.0, "host_atoms_that_moved_over_0.3_bonds": 0, "Lowdin_charge_e": 1.09, "moment_added_to_the_cell_muB": 0.0, "relaxation_volume_from_the_cell's_pressure_ang3": 9.6, "atoms": ["Sn 0.00 0.00 0.00", "C 0.99 -0.70 -1.70", "C 0.99 -0.70 1.70", "C 0.00 2.09 0.00", "C -1.97 -0.70 0.00", "Si 0.01 -0.01 3.12", "Si 0.01 -0.01 -3.12", "Si -2.72 -0.01 -1.56", "Si -2.72 -0.01 1.56", "Si -0.90 2.56 -1.56", "Si -0.90 2.56 1.56", "Si 1.80 2.56 0.00", "Si -1.82 -2.55 0.00", "Si 2.71 -0.01 -1.57", "Si 2.71 -0.01 1.57", "Si 0.91 -2.55 1.57", "Si 0.91 -2.55 -1.57"]}}, "run_times": ["r²SCAN relaxation of the host alone in the dipole's cell, with a search for lower electronic states, in our DFT code (576 atoms): 334 s on 16 vCPUs (AMD EPYC).", "a search of a defect's sites and shapes, with the learned potential PET-MAD, 2 runs (576 atoms): 243 to 329 s each on 16 vCPUs (AMD EPYC).", "r²SCAN relaxation of the defect in the dipole's cell, with a search for lower electronic states, in our DFT code, 25 runs (576 atoms): 18 to 108 s each on one H100.", "relaxations with a learned potential, and not DFT, 7 runs (576 atoms): 4 to 15 s each on one shared H100.", "r²SCAN relaxation of the host after the guest has left, in the dipole's cell, with a search for lower electronic states, in our DFT code (576 atoms): 20 s on one H100.", "HSE06 single point of the defect in the dipole's cell, with a search for lower electronic states, in our DFT code, 3 runs (576 atoms): 30 to 31 s each on one H100.", "HSE06 single point of the host alone in the dipole's cell, with a search for lower electronic states, in our DFT code (576 atoms): 31 s on one H100.", "r²SCAN relaxation of carriers that the clean core traps, in the dipole's cell, with a search for lower electronic states, in our DFT code, 4 runs (576 atoms): 308 to 1,838 s each on 16 vCPUs (AMD EPYC).", "HSE06 single point of carriers that the clean core traps, in the dipole's cell, with a search for lower electronic states, in our DFT code (576 atoms): 28 s on one H200.", "HSE06 single point of carriers that the clean core traps, in the dipole's cell, with a search for lower electronic states, in our DFT code (576 atoms): 31 s on one H100.", "dielectric-dependent r²SCAN hybrid single point of the defect in the dipole's cell, with a search for lower electronic states, in our DFT code (576 atoms): 40 s on one H100.", "dielectric-dependent r²SCAN hybrid single point of the host alone in the dipole's cell, with a search for lower electronic states, in our DFT code (576 atoms): 40 s on one H200.", "r²SCAN relaxation of the host alone in the perfect supercell, with a search for lower electronic states, in our DFT code (576 atoms): 245 s on 16 vCPUs (AMD EPYC).", "r²SCAN relaxation of the defect in the perfect supercell, with a search for lower electronic states, in our DFT code, 3 runs (576 atoms): 21 to 26 s each on one H100.", "HSE06 single point of the defect in the perfect supercell, with a search for lower electronic states, in our DFT code (576 atoms): 30 s on one H100.", "HSE06 single point of the host alone in the perfect supercell, with a search for lower electronic states, in our DFT code (576 atoms): 29 s on one H200.", "dielectric-dependent r²SCAN hybrid single point of the defect in the perfect supercell, with a search for lower electronic states, in our DFT code (576 atoms): 39 s on one H100.", "dielectric-dependent r²SCAN hybrid single point of the host alone in the perfect supercell, with a search for lower electronic states, in our DFT code (576 atoms): 36 s on one H200."]}